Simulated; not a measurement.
{"formula": "RbH2PO3", "space_group": "P2_1/c", "property": "refractive index and optical absorption", "method": {"name": "r²SCAN by independent particles, moved to HSE06's gap, without excitons, local fields, phonons or spin–orbit coupling", "program": "dft", "known_error": "In our tests on 54 crystals with direct gaps over 1.2 eV, it missed the refractive index measured below the gap by 3% on average, while Abbe numbers were about a quarter too high, and absorption near the edge was often only half the measured."}, "notes": ["The onsets share the error of HSE06's gap. In our tests on 19 crystals other than halides to which it gave over 6 eV, HSE06 missed the measured gap, mostly an edge of absorption, by 0.65 eV on average, and was usually too narrow.", "Coordinates of k are in the reciprocal axes of the conventional cell.", "The remaining notes are on the crystal's structure and ground state.", "The gap in r²SCAN is typically 20 to 30% too narrow, by our tests."], "structure": {"cell": {"a": 7.547, "b": 8.695, "c": 12.535, "beta": 102.59}, "sites": [["Rb", "4e", 0.0531, 0.0192, 0.2305], ["Rb", "4e", 0.3992, 0.2408, 0.4875], ["H", "4e", 0.1945, 0.5906, 0.0187], ["H", "4e", 0.2676, 0.5916, 0.5487], ["H", "4e", 0.2357, 0.1505, 0.6931], ["H", "4e", 0.3704, 0.6384, 0.2444], ["P", "4e", 0.0719, 0.715, 0.0027], ["P", "4e", 0.4738, 0.5022, 0.2529], ["O", "4e", -0.0008, 0.7368, 0.1036], ["O", "4e", 0.062, 0.1891, 0.604], ["O", "4e", 0.1943, 0.6436, 0.4815], ["O", "4e", 0.3297, 0.1291, 0.7612], ["O", "4e", 0.395, 0.0052, 0.1374], ["O", "4e", 0.4497, 0.5149, 0.847]], "relaxed_in": "r²SCAN", "starting_structure": "a measured one from the Crystallography Open Database"}, "values": {"refractive_index_at_long_wavelengths": 1.52, "electronic_permittivity": 2.32, "refractive_index_at_589_nm": 1.53, "refractive_index_at_589_nm_by_polarisation": {"along b": 1.51, "at 18° from a": 1.53, "at 31° from c": 1.56}, "birefringence_at_long_wavelengths": 0.043, "birefringence_at_589_nm": 0.044, "abbe_number": 72, "onset_of_direct_absorption_at_1_per_μm_eV": 8.17, "onset_above_band_gap_eV": 0.06, "onset_of_direct_absorption_at_10_per_μm_eV": 8.32, "direct_absorption_at_589_nm_per_μm": 0, "efficiency_of_an_ideal_solar_cell_0.5_μm_thick_by_direct_absorption_percent": 0.0}, "ground_state": {"method": "r²SCAN", "program": "dft", "energy_above_hull_meV_per_atom": 4, "magnetic_order": "none"}, "notes_on_the_results": {"notes": ["Every transition is moved up by 1.03 eV, which makes the least direct gap 8.13 eV, as in HSE06. The band gap in HSE06 is 8.10 eV, and without phonons nothing is absorbed between the two.", "The transition across r²SCAN's least direct gap, at a point near k = (0.14, 0.25, −0.01), is weak: its Kane energy 2|p|²/m is 0.03 eV, as a mean over polarisations. The first transition at that point whose mean Kane energy is 1 eV or more lies 0.57 eV higher.", "The polarisations' onsets lie close together: their spread, from where one reaches 1 per μm to where all do, is 0.05 eV.", "Up to 15 eV, the mean ε₂, smoothed by 0.1 eV, has peaks of 2.5 at 9.7 eV and 2.3 at 13.3 eV."]}, "run_times": {"this_property": ["HSE06 single point with band energies (56 atoms, 12 k-points, bands at 8 k-points): 43 s on 32 vCPUs (AMD EPYC).", "r²SCAN single point with independent-particle optics (56 atoms, 24 k-points, 12-point k-mesh for the optics, 329 bands, k·p interpolation between the k-points): 78 s on 16 vCPUs (AMD EPYC).", "r²SCAN single point with independent-particle optics (56 atoms, 24 k-points, 1 k-point for the optics, 126 empty bands): 34 s on 16 vCPUs (AMD EPYC).", "Together these used 53 vCPU-minutes."]}}